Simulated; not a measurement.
{"material": "amorphous Ga₀.₆Ta₀.₄O₁.₉ on 4H-SiC", "family": "amorphous insulators on GaN and silicon carbide", "design": {"channel": "4H-SiC", "host": "Ga", "guest": "Ta", "share": 0.4, "nitrogen": 0}, "what": "one periodic stack of amorphous Ga₀.₆Ta₀.₄O₁.₉ and 4H-SiC(0001), with two interfaces", "formula": "Ga22Ta14C120H24O80Si120", "method": "Quenched from the melt with the learned potential PET-MAD, and partly relaxed in r²SCAN with the channel's inner planes held. The barriers use this stack's line-up, HSE06 edges for the channel, and dielectric-dependent PBE0 edges for the vibrating glass. The channel is two mirrored halves, whose backs are capped with hydrogen and face each other across a gap.", "check_against_measurements": {"summary": "Barriers for holes were compared with 18 photoemission values from three groups, mostly of simple oxides on GaN. A change of insulator within one group's values was 0.63 eV off, against 1.03 eV for predicting no change, but among the metal oxides alone it was hardly better than predicting no change. Barriers for electrons failed the same check (1.6 eV off, no better than no change), and oxynitrides, the interface's own dipole and the other properties are unchecked.", "properties": {"barrier for holes": {"bar": "missed, with an error in a change of 0.63 eV, where 0.5 was allowed and predicting no change gives 1.03", "least_change_taken_as_resolved": "0.65 eV"}}, "failed": {"barrier for electrons": "an error in a change of 1.63 eV, against a bar of 0.50 and 1.60 for predicting no change"}}, "known_limit": "Against 12 measured cases on GaN and SiC, ten of this method's conduction edges were within about 0.8 eV, as often high as low. MgO's was about 3 eV too low, and that of an oxide of Al and Ti 1.5 eV too high. So a change in the barrier for electrons between insulators was no better than predicting none.", "caveats": ["By our own rule, a cell is partly crystallised if its cations' strongest Bragg peak is over half a perfect crystal's. Glassy ones have 0.15 to 0.4 of it, and some lie between.", "The hybrid's gaps of these glasses can miss those of real films by about 2 eV either way. Silica's is 9.9 eV against a measured 8.9 (Afanas'ev and Stesmans, 2000), and MgO's barriers on GaN are 2.3 eV for holes and 0.1 for electrons, against a measured 1.2 and 2.8 (Supardan and colleagues, 2019)."], "quench_ps": 13.8, "partly_crystallised": false, "strongest_bragg_peak_of_the_cations": 0.344, "barriers_ev": {"electrons": 0.179, "holes": 2.574}, "r2scan_gap_at_one_k_point_ev": 2.558, "largest_force_left_ev_angstrom": 0.491, "structure_from_learned_potential": {"lattice_angstrom": [[9.228, 5.328, 0.0], [-9.228, 5.328, 0.0], [0.0, 0.0, 45.895]], "sites_fractional": [["Si", 0.0001, 0.5011, 0.5967], ["Si", 0.162, 0.8332, 0.597], ["Si", 0.9951, 0.004, 0.597], ["Si", 0.1678, 0.3343, 0.5961], ["Si", 0.3309, 0.667, 0.5972], ["Si", 0.3331, 0.1671, 0.5968], ["Si", 0.4968, 0.4994, 0.5977], ["Si", 0.6644, 0.8349, 0.5973], ["Si", 0.4979, 0.0007, 0.5967], ["Si", 0.6661, 0.3322, 0.5985], ["Si", 0.8289, 0.6674, 0.5986], ["Si", 0.8324, 0.1678, 0.5979], ["C", 0.1643, 0.6671, 0.5829], ["C", 0.3309, 0.0002, 0.5835], ["C", 0.1666, 0.1666, 0.5833], ["C", 0.3332, 0.5013, 0.5832], ["C", 0.4978, 0.8343, 0.5838], ["C", 0.501, 0.3341, 0.5841], ["C", 0.663, 0.666, 0.5839], ["C", 0.8298, 0.0025, 0.583], ["C", 0.6668, 0.1678, 0.5839], ["C", 0.8313, 0.5001, 0.5847], ["C", 0.9956, 0.8351, 0.5843], ["C", 0.9991, 0.3332, 0.5839], ["Si", 0.1662, 0.6666, 0.5421], ["Si", 0.3328, 0.9999, 0.5423], ["Si", 0.1667, 0.1663, 0.5422], ["Si", 0.3337, 0.5006, 0.5422], ["Si", 0.4997, 0.8335, 0.5425], ["Si", 0.5007, 0.3337, 0.5425], ["Si", 0.6658, 0.6663, 0.5427], ["Si", 0.8325, 0.0006, 0.5423], ["Si", 0.667, 0.1669, 0.5425], ["Si", 0.8326, 0.5, 0.5429], ["Si", 0.9989, 0.8336, 0.5428], ["Si", 0.9997, 0.3331, 0.5424], ["C", 0.1667, 0.5, 0.5286], ["C", 0.3333, 0.8333, 0.5286], ["C", 0.1667, 1.0, 0.5286], ["C", 0.3333, 0.3333, 0.5286], ["C", 0.5, 0.6667, 0.5286], ["C", 0.5, 0.1667, 0.5286], ["C", 0.6667, 0.5, 0.5286], ["C", 0.8333, 0.8333, 0.5286], ["C", 0.6667, 1.0, 0.5286], ["C", 0.8333, 0.3333, 0.5286], ["C", 0.0, 0.6667, 0.5286], ["C", 0.0, 0.1667, 0.5286], ["Si", 0.1667, 0.5, 0.4874], ["Si", 0.3333, 0.8333, 0.4874], ["Si", 0.1667, 1.0, 0.4874], ["Si", 0.3333, 0.3333, 0.4874], ["Si", 0.5, 0.6667, 0.4874], ["Si", 0.5, 0.1667, 0.4874], ["Si", 0.6667, 0.5, 0.4874], ["Si", 0.8333, 0.8333, 0.4874], ["Si", 0.6667, 1.0, 0.4874], ["Si", 0.8333, 0.3333, 0.4874], ["Si", 0.0, 0.6667, 0.4874], ["Si", 0.0, 0.1667, 0.4874], ["C", 0.1667, 0.6667, 0.4736], ["C", 0.3333, 0.0, 0.4736], ["C", 0.1667, 0.1667, 0.4736], ["C", 0.3333, 0.5, 0.4736], ["C", 0.5, 0.8333, 0.4736], ["C", 0.5, 0.3333, 0.4736], ["C", 0.6667, 0.6667, 0.4736], ["C", 0.8333, 0.0, 0.4736], ["C", 0.6667, 0.1667, 0.4736], ["C", 0.8333, 0.5, 0.4736], ["C", 0.0, 0.8333, 0.4736], ["C", 0.0, 0.3333, 0.4736], ["Si", 0.1667, 0.6667, 0.4325], ["Si", 0.3333, 0.0, 0.4325], ["Si", 0.1667, 0.1667, 0.4325], ["Si", 0.3333, 0.5, 0.4325], ["Si", 0.5, 0.8333, 0.4325], ["Si", 0.5, 0.3333, 0.4325], ["Si", 0.6667, 0.6667, 0.4325], ["Si", 0.8333, 0.0, 0.4325], ["Si", 0.6667, 0.1667, 0.4325], ["Si", 0.8333, 0.5, 0.4325], ["Si", 0.0, 0.8333, 0.4325], ["Si", 0.0, 0.3333, 0.4325], ["C", 1.0, 0.5, 0.4189], ["C", 0.1667, 0.8333, 0.4189], ["C", 0.0, 0.0, 0.4189], ["C", 0.1667, 0.3333, 0.4189], ["C", 0.3333, 0.6667, 0.4189], ["C", 0.3333, 0.1667, 0.4189], ["C", 0.5, 0.5, 0.4189], ["C", 0.6667, 0.8333, 0.4189], ["C", 0.5, 1.0, 0.4189], ["C", 0.6667, 0.3333, 0.4189], ["C", 0.8333, 0.6667, 0.4189], ["C", 0.8333, 0.1667, 0.4189], ["Si", 1.0, 0.5, 0.3777], ["Si", 0.1667, 0.8333, 0.3777], ["Si", 0.0, 0.0, 0.3777], ["Si", 0.1667, 0.3333, 0.3777], ["Si", 0.3333, 0.6667, 0.3777], ["Si", 0.3333, 0.1667, 0.3777], ["Si", 0.5, 0.5, 0.3777], ["Si", 0.6667, 0.8333, 0.3777], ["Si", 0.5, 1.0, 0.3777], ["Si", 0.6667, 0.3333, 0.3777], ["Si", 0.8333, 0.6667, 0.3777], ["Si", 0.8333, 0.1667, 0.3777], ["C", 0.1667, 0.6667, 0.3639], ["C", 0.3333, 0.0, 0.3639], ["C", 0.1667, 0.1667, 0.3639], ["C", 0.3333, 0.5, 0.3639], ["C", 0.5, 0.8333, 0.3639], ["C", 0.5, 0.3333, 0.3639], ["C", 0.6667, 0.6667, 0.3639], ["C", 0.8333, 0.0, 0.3639], ["C", 0.6667, 0.1667, 0.3639], ["C", 0.8333, 0.5, 0.3639], ["C", 0.0, 0.8333, 0.3639], ["C", 0.0, 0.3333, 0.3639], ["H", 0.1667, 0.6667, 0.3406], ["H", 0.3333, 0.0, 0.3406], ["H", 0.1667, 0.1667, 0.3406], ["H", 0.3333, 0.5, 0.3406], ["H", 0.5, 0.8333, 0.3406], ["H", 0.5, 0.3333, 0.3406], ["H", 0.6667, 0.6667, 0.3406], ["H", 0.8333, 0.0, 0.3406], ["H", 0.6667, 0.1667, 0.3406], ["H", 0.8333, 0.5, 0.3406], ["H", 0.0, 0.8333, 0.3406], ["H", 0.0, 0.3333, 0.3406], ["Si", 0.0021, 0.498, 0.0004], ["Si", 0.169, 0.8339, 0.9987], ["Si", 0.0063, 0.0005, 0.9992], ["Si", 0.1673, 0.3361, 0.001], ["Si", 0.3344, 0.6694, 0.0004], ["Si", 0.3371, 0.1754, 0.9995], ["Si", 0.5045, 0.5068, 0.9987], ["Si", 0.6679, 0.8381, 0.9989], ["Si", 0.5062, 0.012, 0.9984], ["Si", 0.672, 0.3414, 0.0], ["Si", 0.8341, 0.6679, 0.9995], ["Si", 0.8407, 0.1702, 0.0014], ["C", 0.1682, 0.6684, 0.0133], ["C", 0.3354, 0.0043, 0.0121], ["C", 0.1682, 0.1693, 0.0139], ["C", 0.3367, 0.5031, 0.0132], ["C", 0.5013, 0.8398, 0.0126], ["C", 0.5045, 0.3401, 0.0134], ["C", 0.669, 0.6712, 0.0133], ["C", 0.8375, 0.0003, 0.0129], ["C", 0.6723, 0.1731, 0.0133], ["C", 0.8378, 0.5042, 0.0137], ["C", 0.0026, 0.8334, 0.0128], ["C", 0.0037, 0.3359, 0.0155], ["Si", 0.1669, 0.6672, 0.0547], ["Si", 0.3336, 0.0005, 0.0541], ["Si", 0.1666, 0.1668, 0.0548], ["Si", 0.3343, 0.5005, 0.0547], ["Si", 0.5002, 0.8349, 0.0543], ["Si", 0.5007, 0.3348, 0.0546], ["Si", 0.6669, 0.6673, 0.0545], ["Si", 0.8342, 0.9996, 0.0544], ["Si", 0.6673, 0.1677, 0.0546], ["Si", 0.834, 0.5007, 0.0548], ["Si", 0.0003, 0.8332, 0.0544], ["Si", 0.0007, 0.3337, 0.0556], ["C", 0.1667, 0.5, 0.0685], ["C", 0.3333, 0.8333, 0.0685], ["C", 0.1667, 1.0, 0.0685], ["C", 0.3333, 0.3333, 0.0685], ["C", 0.5, 0.6667, 0.0685], ["C", 0.5, 0.1667, 0.0685], ["C", 0.6667, 0.5, 0.0685], ["C", 0.8333, 0.8333, 0.0685], ["C", 0.6667, 1.0, 0.0685], ["C", 0.8333, 0.3333, 0.0685], ["C", 0.0, 0.6667, 0.0685], ["C", 0.0, 0.1667, 0.0685], ["Si", 0.1667, 0.5, 0.1097], ["Si", 0.3333, 0.8333, 0.1097], ["Si", 0.1667, 1.0, 0.1097], ["Si", 0.3333, 0.3333, 0.1097], ["Si", 0.5, 0.6667, 0.1097], ["Si", 0.5, 0.1667, 0.1097], ["Si", 0.6667, 0.5, 0.1097], ["Si", 0.8333, 0.8333, 0.1097], ["Si", 0.6667, 1.0, 0.1097], ["Si", 0.8333, 0.3333, 0.1097], ["Si", 0.0, 0.6667, 0.1097], ["Si", 0.0, 0.1667, 0.1097], ["C", 0.1667, 0.6667, 0.1235], ["C", 0.3333, 0.0, 0.1235], ["C", 0.1667, 0.1667, 0.1235], ["C", 0.3333, 0.5, 0.1235], ["C", 0.5, 0.8333, 0.1235], ["C", 0.5, 0.3333, 0.1235], ["C", 0.6667, 0.6667, 0.1235], ["C", 0.8333, 0.0, 0.1235], ["C", 0.6667, 0.1667, 0.1235], ["C", 0.8333, 0.5, 0.1235], ["C", 0.0, 0.8333, 0.1235], ["C", 0.0, 0.3333, 0.1235], ["Si", 0.1667, 0.6667, 0.1646], ["Si", 0.3333, 0.0, 0.1646], ["Si", 0.1667, 0.1667, 0.1646], ["Si", 0.3333, 0.5, 0.1646], ["Si", 0.5, 0.8333, 0.1646], ["Si", 0.5, 0.3333, 0.1646], ["Si", 0.6667, 0.6667, 0.1646], ["Si", 0.8333, 0.0, 0.1646], ["Si", 0.6667, 0.1667, 0.1646], ["Si", 0.8333, 0.5, 0.1646], ["Si", 0.0, 0.8333, 0.1646], ["Si", 0.0, 0.3333, 0.1646], ["C", 1.0, 0.5, 0.1782], ["C", 0.1667, 0.8333, 0.1782], ["C", 0.0, 0.0, 0.1782], ["C", 0.1667, 0.3333, 0.1782], ["C", 0.3333, 0.6667, 0.1782], ["C", 0.3333, 0.1667, 0.1782], ["C", 0.5, 0.5, 0.1782], ["C", 0.6667, 0.8333, 0.1782], ["C", 0.5, 1.0, 0.1782], ["C", 0.6667, 0.3333, 0.1782], ["C", 0.8333, 0.6667, 0.1782], ["C", 0.8333, 0.1667, 0.1782], ["Si", 1.0, 0.5, 0.2194], ["Si", 0.1667, 0.8333, 0.2194], ["Si", 0.0, 0.0, 0.2194], ["Si", 0.1667, 0.3333, 0.2194], ["Si", 0.3333, 0.6667, 0.2194], ["Si", 0.3333, 0.1667, 0.2194], ["Si", 0.5, 0.5, 0.2194], ["Si", 0.6667, 0.8333, 0.2194], ["Si", 0.5, 1.0, 0.2194], ["Si", 0.6667, 0.3333, 0.2194], ["Si", 0.8333, 0.6667, 0.2194], ["Si", 0.8333, 0.1667, 0.2194], ["C", 0.1667, 0.6667, 0.2332], ["C", 0.3333, 0.0, 0.2332], ["C", 0.1667, 0.1667, 0.2332], ["C", 0.3333, 0.5, 0.2332], ["C", 0.5, 0.8333, 0.2332], ["C", 0.5, 0.3333, 0.2332], ["C", 0.6667, 0.6667, 0.2332], ["C", 0.8333, 0.0, 0.2332], ["C", 0.6667, 0.1667, 0.2332], ["C", 0.8333, 0.5, 0.2332], ["C", 0.0, 0.8333, 0.2332], ["C", 0.0, 0.3333, 0.2332], ["H", 0.1667, 0.6667, 0.2565], ["H", 0.3333, 0.0, 0.2565], ["H", 0.1667, 0.1667, 0.2565], ["H", 0.3333, 0.5, 0.2565], ["H", 0.5, 0.8333, 0.2565], ["H", 0.5, 0.3333, 0.2565], ["H", 0.6667, 0.6667, 0.2565], ["H", 0.8333, 0.0, 0.2565], ["H", 0.6667, 0.1667, 0.2565], ["H", 0.8333, 0.5, 0.2565], ["H", 0.0, 0.8333, 0.2565], ["H", 0.0, 0.3333, 0.2565], ["O", 0.7884, 0.2581, 0.9215], ["O", 0.3042, 0.4468, 0.6893], ["O", 0.3862, 0.6217, 0.7842], ["Ta", 0.2756, 0.4033, 0.833], ["Ga", 0.225, 0.6943, 0.9346], ["Ta", 0.5919, 0.1875, 0.9308], ["O", 0.4991, 0.8507, 0.7099], ["O", 0.2189, 0.7618, 0.7443], ["Ga", 0.0337, 0.0562, 0.7616], ["O", 0.0039, 0.5023, 0.633], ["O", 0.7585, 0.3945, 0.8173], ["O", 0.239, 0.7721, 0.8045], ["Ga", 0.143, 0.3077, 0.7105], ["Ga", 0.1681, 0.7993, 0.8415], ["O", 0.6548, 0.5335, 0.7818], ["O", 0.3323, 0.6622, 0.9643], ["O", 0.4986, 0.0202, 0.6322], ["Ta", 0.4771, 0.5223, 0.77], ["O", 0.0282, 0.5917, 0.8537], ["O", 0.3386, 0.1964, 0.9646], ["O", 0.8289, 0.5573, 0.909], ["O", 0.209, 0.0738, 0.9159], ["O", 0.4771, 0.4817, 0.6339], ["O", 0.0586, 0.2168, 0.9167], ["Ga", 0.4013, 0.7483, 0.8159], ["O", 0.7777, 0.0581, 0.697], ["O", 0.0067, 0.4794, 0.9652], ["Ga", 0.7815, 0.4591, 0.7787], ["Ga", 0.6482, 0.1445, 0.7282], ["Ga", 0.1711, 0.6771, 0.6485], ["O", 0.6656, 0.3157, 0.6352], ["O", 0.9815, 0.0264, 0.6318], ["O", 0.4094, 0.2548, 0.6851], ["O", 0.1802, 0.3316, 0.6316], ["O", 0.1566, 0.3298, 0.9649], ["O", 0.8643, 0.1806, 0.9665], ["Ga", 0.5136, 0.7015, 0.9414], ["Ta", 0.9314, 0.1027, 0.6655], ["Ga", 0.8398, 0.3516, 0.6573], ["O", 0.9836, 0.491, 0.7868], ["O", 0.673, 0.3578, 0.9642], ["O", 0.0335, 0.0008, 0.9634], ["Ta", 0.099, 0.7674, 0.7761], ["O", 0.9376, 0.1727, 0.7642], ["Ga", 0.0753, 0.8829, 0.9326], ["O", 0.4072, 0.7493, 0.9149], ["O", 0.0981, 0.3837, 0.8236], ["O", 0.7351, 0.8072, 0.7949], ["O", 0.8229, 0.6563, 0.9637], ["O", 0.1707, 0.1768, 0.7339], ["O", 0.3625, 0.3712, 0.801], ["O", 0.6313, 0.1885, 0.6879], ["O", 0.9627, 0.0232, 0.8007], ["Ta", 0.4809, 0.1391, 0.6609], ["O", 0.8753, 0.4853, 0.686], ["O", 0.0083, 0.7725, 0.8135], ["O", 0.9884, 0.3104, 0.6814], ["Ga", 0.7649, 0.8163, 0.887], ["O", 0.9459, 0.0561, 0.8605], ["O", 0.3332, 0.9716, 0.6796], ["O", 0.556, 0.3369, 0.9173], ["O", 0.816, 0.6626, 0.6339], ["O", 0.6706, 0.9344, 0.8784], ["Ta", 0.9812, 0.3193, 0.937], ["O", 0.1328, 0.7678, 0.9096], ["Ga", 0.9989, 0.5891, 0.8937], ["Ta", 0.1099, 0.0731, 0.8795], ["Ta", 0.9253, 0.4038, 0.8317], ["Ga", 0.0342, 0.4975, 0.7009], ["O", 0.3483, 0.1805, 0.6332], ["O", 0.43, 0.3828, 0.7415], ["O", 0.9029, 0.6526, 0.759], ["O", 0.7873, 0.7475, 0.8535], ["Ta", 0.7011, 0.8618, 0.7127], ["Ta", 0.7539, 0.0047, 0.7889], ["O", 0.1252, 0.1756, 0.6784], ["O", 0.2425, 0.2664, 0.8632], ["O", 0.6702, 0.8402, 0.6323], ["O", 0.8401, 0.1821, 0.6349], ["Ga", 0.4733, 0.8828, 0.8845], ["O", 0.3859, 0.595, 0.8425], ["O", 0.5226, 0.0493, 0.963], ["O", 0.9479, 0.9009, 0.9053], ["O", 0.6673, 0.0058, 0.7511], ["O", 0.1653, 0.8194, 0.9625], ["O", 0.6042, 0.6913, 0.7437], ["O", 0.6383, 0.6671, 0.9149], ["O", 0.6573, 0.8407, 0.9637], ["Ga", 0.1777, 0.1811, 0.9451], ["O", 0.351, 0.8253, 0.8534], ["O", 0.8658, 0.904, 0.7404], ["O", 0.5172, 0.5283, 0.9623], ["O", 0.3192, 0.663, 0.6323], ["O", 0.1575, 0.8238, 0.6322], ["Ga", 0.7409, 0.7497, 0.6557], ["O", 0.1903, 0.6811, 0.6888], ["Ta", 0.3233, 0.3461, 0.659], ["Ga", 0.778, 0.7287, 0.7625], ["Ga", 0.8908, 0.8518, 0.8231], ["O", 0.8654, 0.2948, 0.866], ["O", 0.4305, 0.0717, 0.7318], ["Ga", 0.9597, 0.3491, 0.7608], ["O", 0.8666, 0.9075, 0.6807], ["O", 0.0993, 0.435, 0.7318], ["O", 0.8099, 0.1587, 0.818], ["O", 0.1327, 0.9464, 0.7657], ["O", 0.1516, 0.954, 0.8577], ["O", 0.0903, 0.5046, 0.9142], ["O", 0.5751, 0.9149, 0.8084], ["Ga", 0.8021, 0.102, 0.8577], ["Ga", 0.3581, 0.203, 0.7254], ["O", 0.7672, 0.3166, 0.7504], ["Ta", 0.682, 0.5256, 0.9343], ["Ta", 0.3365, 0.8616, 0.7123], ["O", 0.6264, 0.7006, 0.6881], ["O", 0.5051, 0.0545, 0.9016]]}, "structure_after_r2scan": {"lattice_angstrom": [[9.228, 5.328, 0.0], [-9.228, 5.328, 0.0], [0.0, 0.0, 45.895]], "sites_fractional": [["Si", 0.9996, 0.4999, 0.5966], ["Si", 0.1626, 0.8314, 0.5971], ["Si", 0.9963, 0.0022, 0.5977], ["Si", 0.1677, 0.3328, 0.5963], ["Si", 0.3309, 0.6657, 0.5973], ["Si", 0.3333, 0.1648, 0.5972], ["Si", 0.4967, 0.4971, 0.5975], ["Si", 0.6642, 0.8316, 0.5969], ["Si", 0.4984, 0.9989, 0.5965], ["Si", 0.667, 0.3297, 0.5988], ["Si", 0.8301, 0.6649, 0.5981], ["Si", 0.8312, 0.1611, 0.5973], ["C", 0.1645, 0.6655, 0.5829], ["C", 0.3311, 0.9987, 0.5836], ["C", 0.1671, 0.1653, 0.5837], ["C", 0.3331, 0.4999, 0.5833], ["C", 0.498, 0.8326, 0.5837], ["C", 0.5013, 0.3318, 0.5845], ["C", 0.6633, 0.6632, 0.5838], ["C", 0.8307, 0.998, 0.5827], ["C", 0.6668, 0.1657, 0.5838], ["C", 0.8312, 0.4977, 0.5845], ["C", 0.9967, 0.8339, 0.5845], ["C", 0.9988, 0.3315, 0.5843], ["Si", 0.1662, 0.6663, 0.5422], ["Si", 0.3326, 0.9997, 0.5424], ["Si", 0.1668, 0.166, 0.5424], ["Si", 0.3336, 0.5003, 0.5423], ["Si", 0.4996, 0.8332, 0.5424], ["Si", 0.5008, 0.3331, 0.5427], ["Si", 0.6658, 0.6658, 0.5426], ["Si", 0.8328, 0.9995, 0.5422], ["Si", 0.6669, 0.1666, 0.5425], ["Si", 0.8325, 0.4993, 0.5427], ["Si", 0.9991, 0.8335, 0.5428], ["Si", 0.9998, 0.3329, 0.5425], ["C", 0.1667, 0.5, 0.5286], ["C", 0.3333, 0.8333, 0.5286], ["C", 0.1667, 1.0, 0.5286], ["C", 0.3333, 0.3333, 0.5286], ["C", 0.5, 0.6667, 0.5286], ["C", 0.5, 0.1667, 0.5286], ["C", 0.6667, 0.5, 0.5286], ["C", 0.8333, 0.8333, 0.5286], ["C", 0.6667, 1.0, 0.5286], ["C", 0.8333, 0.3333, 0.5286], ["C", 0.0, 0.6667, 0.5286], ["C", 0.0, 0.1667, 0.5286], ["Si", 0.1667, 0.5, 0.4874], ["Si", 0.3333, 0.8333, 0.4874], ["Si", 0.1667, 1.0, 0.4874], ["Si", 0.3333, 0.3333, 0.4874], ["Si", 0.5, 0.6667, 0.4874], ["Si", 0.5, 0.1667, 0.4874], ["Si", 0.6667, 0.5, 0.4874], ["Si", 0.8333, 0.8333, 0.4874], ["Si", 0.6667, 1.0, 0.4874], ["Si", 0.8333, 0.3333, 0.4874], ["Si", 0.0, 0.6667, 0.4874], ["Si", 0.0, 0.1667, 0.4874], ["C", 0.1667, 0.6667, 0.4736], ["C", 0.3333, 0.0, 0.4736], ["C", 0.1667, 0.1667, 0.4736], ["C", 0.3333, 0.5, 0.4736], ["C", 0.5, 0.8333, 0.4736], ["C", 0.5, 0.3333, 0.4736], ["C", 0.6667, 0.6667, 0.4736], ["C", 0.8333, 0.0, 0.4736], ["C", 0.6667, 0.1667, 0.4736], ["C", 0.8333, 0.5, 0.4736], ["C", 0.0, 0.8333, 0.4736], ["C", 0.0, 0.3333, 0.4736], ["Si", 0.1667, 0.6667, 0.4325], ["Si", 0.3333, 0.0, 0.4325], ["Si", 0.1667, 0.1667, 0.4325], ["Si", 0.3333, 0.5, 0.4325], ["Si", 0.5, 0.8333, 0.4325], ["Si", 0.5, 0.3333, 0.4325], ["Si", 0.6667, 0.6667, 0.4325], ["Si", 0.8333, 0.0, 0.4325], ["Si", 0.6667, 0.1667, 0.4325], ["Si", 0.8333, 0.5, 0.4325], ["Si", 0.0, 0.8333, 0.4325], ["Si", 0.0, 0.3333, 0.4325], ["C", 1.0, 0.5, 0.4189], ["C", 0.1667, 0.8333, 0.4189], ["C", 0.0, 0.0, 0.4189], ["C", 0.1667, 0.3333, 0.4189], ["C", 0.3333, 0.6667, 0.4189], ["C", 0.3333, 0.1667, 0.4189], ["C", 0.5, 0.5, 0.4189], ["C", 0.6667, 0.8333, 0.4189], ["C", 0.5, 1.0, 0.4189], ["C", 0.6667, 0.3333, 0.4189], ["C", 0.8333, 0.6667, 0.4189], ["C", 0.8333, 0.1667, 0.4189], ["Si", 1.0, 0.5, 0.3777], ["Si", 0.1667, 0.8333, 0.3777], ["Si", 0.0, 0.0, 0.3777], ["Si", 0.1667, 0.3333, 0.3777], ["Si", 0.3333, 0.6667, 0.3777], ["Si", 0.3333, 0.1667, 0.3777], ["Si", 0.5, 0.5, 0.3777], ["Si", 0.6667, 0.8333, 0.3777], ["Si", 0.5, 1.0, 0.3777], ["Si", 0.6667, 0.3333, 0.3777], ["Si", 0.8333, 0.6667, 0.3777], ["Si", 0.8333, 0.1667, 0.3777], ["C", 0.1667, 0.6667, 0.3639], ["C", 0.3333, 0.0, 0.3639], ["C", 0.1667, 0.1667, 0.3639], ["C", 0.3333, 0.5, 0.3639], ["C", 0.5, 0.8333, 0.3639], ["C", 0.5, 0.3333, 0.3639], ["C", 0.6667, 0.6667, 0.3639], ["C", 0.8333, 0.0, 0.3639], ["C", 0.6667, 0.1667, 0.3639], ["C", 0.8333, 0.5, 0.3639], ["C", 0.0, 0.8333, 0.3639], ["C", 0.0, 0.3333, 0.3639], ["H", 0.1667, 0.6667, 0.3406], ["H", 0.3333, 0.0, 0.3406], ["H", 0.1667, 0.1667, 0.3406], ["H", 0.3333, 0.5, 0.3406], ["H", 0.5, 0.8333, 0.3406], ["H", 0.5, 0.3333, 0.3406], ["H", 0.6667, 0.6667, 0.3406], ["H", 0.8333, 0.0, 0.3406], ["H", 0.6667, 0.1667, 0.3406], ["H", 0.8333, 0.5, 0.3406], ["H", 0.0, 0.8333, 0.3406], ["H", 0.0, 0.3333, 0.3406], ["Si", 0.0006, 0.496, 0.0004], ["Si", 0.1671, 0.8313, 0.9992], ["Si", 0.0035, 0.9977, 0.9993], ["Si", 0.1647, 0.333, 0.0012], ["Si", 0.3326, 0.6665, 0.0009], ["Si", 0.3338, 0.172, 0.9994], ["Si", 0.502, 0.503, 0.9993], ["Si", 0.6657, 0.835, 0.9989], ["Si", 0.5037, 0.0088, 0.9985], ["Si", 0.6698, 0.3377, 0.0002], ["Si", 0.8318, 0.6648, 0.9996], ["Si", 0.8371, 0.1677, 0.0015], ["C", 0.1666, 0.6661, 0.0135], ["C", 0.3335, 0.0021, 0.0121], ["C", 0.166, 0.1667, 0.014], ["C", 0.3345, 0.5003, 0.0133], ["C", 0.4997, 0.8375, 0.0126], ["C", 0.5021, 0.3364, 0.0132], ["C", 0.6672, 0.6686, 0.0133], ["C", 0.8352, 0.9984, 0.0127], ["C", 0.6698, 0.1702, 0.0135], ["C", 0.8359, 0.5015, 0.0136], ["C", 0.0001, 0.8309, 0.0128], ["C", 0.0011, 0.3333, 0.0154], ["Si", 0.1665, 0.6665, 0.0548], ["Si", 0.3333, 0.0002, 0.0541], ["Si", 0.1662, 0.1663, 0.0548], ["Si", 0.3338, 0.4998, 0.0548], ["Si", 0.4999, 0.8345, 0.0543], ["Si", 0.5003, 0.3341, 0.0546], ["Si", 0.6667, 0.6669, 0.0545], ["Si", 0.8338, 0.9991, 0.0544], ["Si", 0.667, 0.1673, 0.0547], ["Si", 0.8337, 0.5001, 0.0548], ["Si", 0.9998, 0.8326, 0.0545], ["Si", 0.0002, 0.3332, 0.0556], ["C", 0.1667, 0.5, 0.0685], ["C", 0.3333, 0.8333, 0.0685], ["C", 0.1667, 1.0, 0.0685], ["C", 0.3333, 0.3333, 0.0685], ["C", 0.5, 0.6667, 0.0685], ["C", 0.5, 0.1667, 0.0685], ["C", 0.6667, 0.5, 0.0685], ["C", 0.8333, 0.8333, 0.0685], ["C", 0.6667, 1.0, 0.0685], ["C", 0.8333, 0.3333, 0.0685], ["C", 0.0, 0.6667, 0.0685], ["C", 0.0, 0.1667, 0.0685], ["Si", 0.1667, 0.5, 0.1097], ["Si", 0.3333, 0.8333, 0.1097], ["Si", 0.1667, 1.0, 0.1097], ["Si", 0.3333, 0.3333, 0.1097], ["Si", 0.5, 0.6667, 0.1097], ["Si", 0.5, 0.1667, 0.1097], ["Si", 0.6667, 0.5, 0.1097], ["Si", 0.8333, 0.8333, 0.1097], ["Si", 0.6667, 1.0, 0.1097], ["Si", 0.8333, 0.3333, 0.1097], ["Si", 0.0, 0.6667, 0.1097], ["Si", 0.0, 0.1667, 0.1097], ["C", 0.1667, 0.6667, 0.1235], ["C", 0.3333, 0.0, 0.1235], ["C", 0.1667, 0.1667, 0.1235], ["C", 0.3333, 0.5, 0.1235], ["C", 0.5, 0.8333, 0.1235], ["C", 0.5, 0.3333, 0.1235], ["C", 0.6667, 0.6667, 0.1235], ["C", 0.8333, 0.0, 0.1235], ["C", 0.6667, 0.1667, 0.1235], ["C", 0.8333, 0.5, 0.1235], ["C", 0.0, 0.8333, 0.1235], ["C", 0.0, 0.3333, 0.1235], ["Si", 0.1667, 0.6667, 0.1646], ["Si", 0.3333, 0.0, 0.1646], ["Si", 0.1667, 0.1667, 0.1646], ["Si", 0.3333, 0.5, 0.1646], ["Si", 0.5, 0.8333, 0.1646], ["Si", 0.5, 0.3333, 0.1646], ["Si", 0.6667, 0.6667, 0.1646], ["Si", 0.8333, 0.0, 0.1646], ["Si", 0.6667, 0.1667, 0.1646], ["Si", 0.8333, 0.5, 0.1646], ["Si", 0.0, 0.8333, 0.1646], ["Si", 0.0, 0.3333, 0.1646], ["C", 1.0, 0.5, 0.1782], ["C", 0.1667, 0.8333, 0.1782], ["C", 0.0, 0.0, 0.1782], ["C", 0.1667, 0.3333, 0.1782], ["C", 0.3333, 0.6667, 0.1782], ["C", 0.3333, 0.1667, 0.1782], ["C", 0.5, 0.5, 0.1782], ["C", 0.6667, 0.8333, 0.1782], ["C", 0.5, 1.0, 0.1782], ["C", 0.6667, 0.3333, 0.1782], ["C", 0.8333, 0.6667, 0.1782], ["C", 0.8333, 0.1667, 0.1782], ["Si", 1.0, 0.5, 0.2194], ["Si", 0.1667, 0.8333, 0.2194], ["Si", 0.0, 0.0, 0.2194], ["Si", 0.1667, 0.3333, 0.2194], ["Si", 0.3333, 0.6667, 0.2194], ["Si", 0.3333, 0.1667, 0.2194], ["Si", 0.5, 0.5, 0.2194], ["Si", 0.6667, 0.8333, 0.2194], ["Si", 0.5, 1.0, 0.2194], ["Si", 0.6667, 0.3333, 0.2194], ["Si", 0.8333, 0.6667, 0.2194], ["Si", 0.8333, 0.1667, 0.2194], ["C", 0.1667, 0.6667, 0.2332], ["C", 0.3333, 0.0, 0.2332], ["C", 0.1667, 0.1667, 0.2332], ["C", 0.3333, 0.5, 0.2332], ["C", 0.5, 0.8333, 0.2332], ["C", 0.5, 0.3333, 0.2332], ["C", 0.6667, 0.6667, 0.2332], ["C", 0.8333, 0.0, 0.2332], ["C", 0.6667, 0.1667, 0.2332], ["C", 0.8333, 0.5, 0.2332], ["C", 0.0, 0.8333, 0.2332], ["C", 0.0, 0.3333, 0.2332], ["H", 0.1667, 0.6667, 0.2565], ["H", 0.3333, 0.0, 0.2565], ["H", 0.1667, 0.1667, 0.2565], ["H", 0.3333, 0.5, 0.2565], ["H", 0.5, 0.8333, 0.2565], ["H", 0.5, 0.3333, 0.2565], ["H", 0.6667, 0.6667, 0.2565], ["H", 0.8333, 0.0, 0.2565], ["H", 0.6667, 0.1667, 0.2565], ["H", 0.8333, 0.5, 0.2565], ["H", 0.0, 0.8333, 0.2565], ["H", 0.0, 0.3333, 0.2565], ["O", 0.7912, 0.2587, 0.9197], ["O", 0.3113, 0.4446, 0.6891], ["O", 0.3666, 0.578, 0.7869], ["Ta", 0.283, 0.3805, 0.8343], ["Ga", 0.2225, 0.6876, 0.9355], ["Ta", 0.5931, 0.1804, 0.9304], ["O", 0.501, 0.8374, 0.7079], ["O", 0.2194, 0.726, 0.7446], ["Ga", 0.0166, 0.9962, 0.7598], ["O", 0.001, 0.5084, 0.6332], ["O", 0.7713, 0.3877, 0.8148], ["O", 0.2329, 0.733, 0.8061], ["Ga", 0.1897, 0.2991, 0.7167], ["Ga", 0.1662, 0.7761, 0.8417], ["O", 0.6283, 0.4454, 0.7632], ["O", 0.33, 0.6567, 0.9647], ["O", 0.4984, 0.0168, 0.6321], ["Ta", 0.4719, 0.4998, 0.7708], ["O", 0.0312, 0.5762, 0.8566], ["O", 0.3314, 0.1908, 0.9644], ["O", 0.8214, 0.5472, 0.9093], ["O", 0.1996, 0.0594, 0.9156], ["O", 0.4768, 0.4776, 0.634], ["O", 0.0535, 0.2098, 0.9174], ["Ga", 0.3904, 0.7082, 0.8194], ["O", 0.7868, 0.0517, 0.7012], ["O", 0.0071, 0.4784, 0.9651], ["Ga", 0.7747, 0.4107, 0.7748], ["Ga", 0.6896, 0.1223, 0.7237], ["Ga", 0.1739, 0.6784, 0.649], ["O", 0.6676, 0.315, 0.6362], ["O", 0.9875, 0.0229, 0.6328], ["O", 0.4004, 0.2388, 0.6868], ["O", 0.1799, 0.3294, 0.632], ["O", 0.1503, 0.323, 0.965], ["O", 0.8537, 0.1782, 0.9663], ["Ga", 0.5093, 0.6921, 0.9423], ["Ta", 0.9277, 0.1058, 0.6648], ["Ga", 0.8404, 0.3826, 0.6586], ["O", 0.9954, 0.4522, 0.7865], ["O", 0.6714, 0.3524, 0.9641], ["O", 0.028, 0.9951, 0.9633], ["Ta", 0.0942, 0.7191, 0.7762], ["O", 0.9476, 0.1269, 0.7661], ["Ga", 0.0682, 0.8734, 0.934], ["O", 0.4037, 0.7393, 0.9153], ["O", 0.1027, 0.3616, 0.826], ["O", 0.6865, 0.6818, 0.7915], ["O", 0.82, 0.6511, 0.9635], ["O", 0.1549, 0.113, 0.7319], ["O", 0.3886, 0.3564, 0.8041], ["O", 0.6167, 0.1674, 0.6903], ["O", 0.9067, 0.9257, 0.7981], ["Ta", 0.4742, 0.1235, 0.6621], ["O", 0.8826, 0.4942, 0.6914], ["O", 0.9942, 0.7143, 0.8139], ["O", 0.9553, 0.306, 0.6759], ["Ga", 0.7573, 0.7954, 0.887], ["O", 0.9492, 0.0444, 0.8597], ["O", 0.3299, 0.9507, 0.6792], ["O", 0.5505, 0.325, 0.9175], ["O", 0.8185, 0.6551, 0.6336], ["O", 0.6678, 0.9143, 0.8769], ["Ta", 0.9795, 0.3142, 0.9374], ["O", 0.1277, 0.7593, 0.9108], ["Ga", 0.9939, 0.5803, 0.8961], ["Ta", 0.1048, 0.0457, 0.8781], ["Ta", 0.9415, 0.4065, 0.8313], ["Ga", 0.0364, 0.4735, 0.701], ["O", 0.3471, 0.1758, 0.634], ["O", 0.361, 0.3551, 0.742], ["O", 0.9017, 0.6053, 0.7585], ["O", 0.7702, 0.7075, 0.8552], ["Ta", 0.691, 0.833, 0.712], ["Ta", 0.7413, 0.953, 0.7884], ["O", 0.1177, 0.1859, 0.6804], ["O", 0.2459, 0.241, 0.8633], ["O", 0.6644, 0.829, 0.632], ["O", 0.8313, 0.1545, 0.6331], ["Ga", 0.4751, 0.8704, 0.885], ["O", 0.3867, 0.5682, 0.8464], ["O", 0.5212, 0.0451, 0.9629], ["O", 0.9418, 0.8831, 0.9045], ["O", 0.6639, 0.9686, 0.7512], ["O", 0.1629, 0.815, 0.963], ["O", 0.5807, 0.6558, 0.7409], ["O", 0.63, 0.654, 0.9152], ["O", 0.6545, 0.8339, 0.9636], ["Ga", 0.1717, 0.1735, 0.9445], ["O", 0.3512, 0.8067, 0.8539], ["O", 0.8484, 0.8492, 0.739], ["O", 0.5131, 0.5203, 0.9626], ["O", 0.3187, 0.6608, 0.6325], ["O", 0.1588, 0.8229, 0.6323], ["Ga", 0.7429, 0.7444, 0.6541], ["O", 0.1892, 0.6644, 0.689], ["Ta", 0.3235, 0.3422, 0.6586], ["Ga", 0.7583, 0.6591, 0.7554], ["Ga", 0.8391, 0.7484, 0.8193], ["O", 0.8553, 0.2685, 0.86], ["O", 0.3981, 0.0289, 0.7332], ["Ga", 0.9705, 0.3043, 0.7622], ["O", 0.8516, 0.9026, 0.6797], ["O", 0.0928, 0.3911, 0.7305], ["O", 0.7894, 0.1054, 0.8141], ["O", 0.1164, 0.8954, 0.7679], ["O", 0.1477, 0.9277, 0.8562], ["O", 0.0916, 0.4986, 0.9145], ["O", 0.5737, 0.8469, 0.8097], ["Ga", 0.7985, 0.0759, 0.8544], ["Ga", 0.3472, 0.1677, 0.7259], ["O", 0.786, 0.2758, 0.7496], ["Ta", 0.6758, 0.5148, 0.9352], ["Ta", 0.334, 0.8426, 0.7129], ["O", 0.63, 0.6758, 0.6872], ["O", 0.5104, 0.0444, 0.9014]]}, "definitions": "The barrier for holes is the channel's valence edge less the insulator's, and that for electrons is the insulator's conduction edge less the channel's. By our own rule, the glass's valence edge passes over one filled level for every 20 anions, which in oxides usually puts it 0.2 to 0.7 eV under the highest, and with nitrogen can put it further. Its conduction edge passes over up to as many empty levels that are spread over fewer than ten atoms.", "run_times": ["r²SCAN and HSE06 on the channel's crystal (8 atoms): 8 s on 16 vCPUs (Intel Xeon).", "melt, quench and vibrations of the glass with PET-MAD, 6 runs (110 atoms): 1,133 to 1,298 s each on 4 vCPUs (Intel Xeon).", "r²SCAN relaxation of the glass in the DFT code, 6 runs (110 atoms): 248 to 396 s each on 16 vCPUs (AMD EPYC, Intel Xeon).", "levels of the glass in the DFT code, once with HSE06 and twice with dielectric-dependent PBE0, 6 runs (110 atoms): 344 to 570 s each on 16 vCPUs (AMD EPYC).", "melt and quench of the insulator on the channel with PET-MAD, 10 runs (284 atoms): 977 to 1,609 s each on 16 vCPUs (AMD EPYC, Intel Xeon).", "r²SCAN relaxation of the stack in the DFT code, 10 runs (380 atoms): 268 to 787 s each on 16 vCPUs (Intel Xeon)."]}